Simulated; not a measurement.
{"material": "amorphous Si₈₃Zr₁₇ oxide", "family": "silicate glasses and oxynitrides", "design": {"base": "Si", "second": "Zr", "second_percent": 17, "third": null, "third_percent": 0, "fourth": null, "fourth_percent": 0, "nitrogen": 0}, "nominal_atomic_percent": {"O": 66.67, "Si": 27.67, "Zr": 5.67}, "method": "One cell of this glass, which learned potentials quenched from the melt and DFT then relaxed. One cell's values scatter about the glass's. Springs kept the hot anions from pairing. So fast a quench leaves more disorder than a real glass has, and the composition may really crystallise or unmix. VASP then calculated the cells in r²SCAN+rVV10 at one k-point, without spin. A cell counts as relaxed if no force is over 0.15 eV/Å. A learned potential proposes how the ions follow a strain or a field, and directions in which it slides are pinned. That can leave one cell's modulus a fifth too high. The moduli are Voigt's averages, an upper bound. Neighbours are counted within 1.32 times the cation's usual distance to its three nearest anions, and their means are over the cations. The mean bond length averages each kind of bond's median. The formation energy is from the elements' crystals and molecules, whose runs had their own cutoff and k-meshes, with no correction. The electrons' responses are plain r²SCAN's. The spectrum is of independent electrons on a finer mesh, with the empty bands raised by HSE06's shift. Tauc's line is fitted where α is 30,000 to 200,000 per cm, and no gap is given where it ends well below the cells' lowest transitions. The index is at 633 nm, from ε∞ in a finite field, with that spectrum's dispersion.", "check_against_measurements": {"summary": "Against measurements on dense films and bulk glasses of oxides and oxynitrides, this method's mean error, and its root-mean-square error in a change, were: density 1% low and 5% (45 cases); Young's modulus 18% low and 21% (29 cases); index 1% high and 3% (34 cases); dielectric constant κ 3% low and 37% (76 cases); Tauc gap 13% low and 23% (31 cases, and 1 with no value). Over amorphous materials of all sorts, they were 1% high and 2% for 50 bond lengths, and 1% high and 13% for 53 coordination numbers. No formation energy or thermal conductivity was compared.", "properties": {"density": {"bar": "met", "least_change_taken_as_resolved": "12%"}, "Young's modulus": {"bar": "missed, with an error in a change of 21% (23% among films), against a bar of 11% and 64% for predicting no change", "least_change_taken_as_resolved": "26%"}, "refractive index": {"bar": "missed, with an error in a change of 4.1% among films, against a bar of 3.5% and 19% for predicting no change", "least_change_taken_as_resolved": "7%"}, "dielectric constant κ": {"bar": "missed, with an error in a change of 37% (45% among films), against a bar of 15% and 90% for predicting no change", "least_change_taken_as_resolved": "57%"}, "Tauc gap": {"bar": "missed, with an error in a change of 23%, against a bar of 9% and 39% for predicting no change", "least_change_taken_as_resolved": "26%"}, "mean bond length": {"bar": "missed, with an error in a change of 2.7% among films, against a bar of 2% and 22% for predicting no change", "least_change_taken_as_resolved": "4%"}, "mean coordination number": {"bar": "missed, with an error in a change of 13% (15% among films), against a bar of 10% and 69% for predicting no change", "least_change_taken_as_resolved": "17%"}}}, "atoms_in_the_cell": {"O": 66, "Si": 28, "Zr": 5}, "density_g_per_cm3": 2.681, "youngs_modulus_gpa": 72.308, "mean_coordination": 4.182, "mean_bond_length_angstrom": 1.696, "formation_energy_ev_per_atom": -3.011, "static_dielectric_constant": 5.133, "refractive_index": 1.571, "tauc_gap_ev": 5.981, "bulk_modulus_gpa": 42.382, "shear_modulus_gpa": 29.74, "electronic_dielectric_constant": 2.43, "hse06_gap_between_levels_at_gamma_ev": 5.114, "failures": [], "structure_from_the_learned_potential": {"cubic_cell_side_angstrom": 11.278, "positions_angstrom": {"O": [[9.043, 6.381, 4.639], [4.325, 6.783, 10.839], [10.933, 9.458, 8.948], [1.773, 7.997, 7.555], [2.046, 1.88, 4.958], [7.444, 0.27, 1.956], [3.59, 6.197, 3.873], [7.241, 8.935, 2.728], [5.305, 7.265, 2.217], [5.834, 9.884, 0.746], [8.304, 9.094, 6.058], [11.07, 9.394, 4.199], [0.53, 8.955, 1.712], [11.258, 6.434, 0.701], [4.348, 2.245, 2.938], [6.833, 7.219, 7.159], [7.788, 10.124, 10.315], [6.244, 4.364, 7.207], [9.911, 8.522, 11.19], [10.142, 3.575, 7.864], [10.68, 6.813, 9.449], [0.036, 2.156, 10.176], [4.729, 4.705, 2.004], [7.73, 2.889, 8.713], [1.44, 6.705, 5.293], [5.238, 10.664, 3.208], [9.849, 4.735, 2.729], [6.136, 5.88, 9.295], [5.002, 2.93, 9.115], [2.877, 6.826, 1.498], [4.694, 2.654, 0.378], [1.235, 4.044, 3.323], [6.26, 1.407, 7.479], [0.938, 4.688, 10.182], [3.503, 1.313, 7.325], [7.239, 7.763, 0.389], [8.419, 5.389, 8.274], [6.757, 2.804, 1.78], [5.825, 8.539, 9.656], [9.551, 0.582, 8.779], [6.726, 10.098, 7.72], [3.528, 11.17, 5.37], [2.649, 2.6, 10.281], [0.326, 3.65, 5.762], [3.257, 9.194, 11.154], [1.805, 7.206, 10.366], [1.625, 10.994, 3.191], [2.285, 8.544, 3.632], [9.836, 7.483, 2.529], [1.353, 3.108, 8.125], [0.704, 5.549, 7.5], [6.999, 1.335, 10.761], [1.108, 0.281, 6.966], [11.22, 3.384, 1.051], [8.614, 8.308, 8.673], [3.708, 7.988, 5.785], [9.144, 1.885, 0.763], [10.877, 2.371, 3.597], [7.625, 6.174, 2.417], [3.229, 0.188, 1.146], [1.679, 11.071, 10.154], [9.406, 3.942, 10.386], [4.129, 7.121, 8.23], [4.201, 0.462, 10.068], [10.647, 7.657, 6.603], [3.814, 9.7, 7.805]], "Si": [[4.19, 2.107, 10.261], [8.942, 3.981, 8.836], [10.192, 2.799, 11.24], [0.533, 6.226, 10.459], [7.594, 8.687, 7.449], [0.799, 6.981, 6.763], [3.069, 10.822, 10.961], [5.13, 3.13, 1.839], [3.358, 8.225, 7.352], [9.089, 6.09, 3.076], [6.707, 9.103, 10.895], [6.436, 10.299, 2.213], [2.763, 7.363, 4.611], [7.532, 1.585, 0.99], [0.298, 4.019, 7.293], [2.413, 0.847, 6.203], [10.704, 7.893, 1.19], [9.99, 8.3, 9.547], [4.125, 6.167, 2.347], [0.889, 2.904, 4.478], [6.859, 7.521, 1.949], [11.06, 3.689, 2.605], [5.113, 7.094, 9.5], [1.044, 9.517, 3.189], [6.897, 5.752, 7.877], [6.209, 2.956, 8.06], [1.295, 3.176, 9.744], [3.024, 7.6, 0.07]], "Zr": [[7.671, 0.405, 9.099], [0.246, 0.008, 8.796], [9.705, 8.234, 5.006], [4.844, 11.146, 7.007], [3.524, 0.419, 3.089]]}}, "structure_relaxed_by_dft": {"cubic_cell_side_angstrom": 11.249, "positions_angstrom": {"O": [[9.001, 6.348, 4.642], [4.314, 6.745, 10.819], [10.907, 9.428, 8.928], [1.75, 7.983, 7.542], [2.054, 1.879, 4.947], [7.445, 0.263, 1.96], [3.585, 6.201, 3.881], [7.238, 8.899, 2.728], [5.283, 7.256, 2.203], [5.82, 9.856, 0.754], [8.283, 9.096, 6.039], [11.064, 9.364, 4.21], [0.535, 8.928, 1.71], [11.227, 6.406, 0.705], [4.346, 2.23, 2.968], [6.797, 7.214, 7.122], [7.775, 10.104, 10.285], [6.216, 4.36, 7.175], [9.876, 8.494, 11.167], [10.124, 3.567, 7.848], [10.641, 6.781, 9.419], [0.037, 2.141, 10.132], [4.712, 4.689, 2.02], [7.707, 2.899, 8.698], [1.413, 6.742, 5.254], [5.238, 10.628, 3.226], [9.829, 4.709, 2.716], [6.139, 5.869, 9.269], [4.994, 2.936, 9.108], [2.854, 6.797, 1.5], [4.669, 2.632, 0.404], [1.246, 4.039, 3.31], [6.24, 1.407, 7.469], [0.939, 4.67, 10.137], [3.507, 1.313, 7.296], [7.228, 7.738, 0.379], [8.406, 5.391, 8.222], [6.747, 2.8, 1.792], [5.796, 8.52, 9.635], [9.529, 0.597, 8.769], [6.7, 10.076, 7.706], [3.498, 11.111, 5.354], [2.645, 2.58, 10.257], [0.3, 3.622, 5.729], [3.256, 9.16, 11.122], [1.796, 7.186, 10.335], [1.59, 11.008, 3.17], [2.32, 8.573, 3.606], [9.809, 7.452, 2.537], [1.362, 3.088, 8.084], [0.719, 5.531, 7.454], [6.963, 1.34, 10.743], [1.099, 0.274, 6.951], [11.217, 3.375, 1.027], [8.579, 8.282, 8.653], [3.691, 7.997, 5.784], [9.127, 1.884, 0.757], [10.865, 2.343, 3.554], [7.6, 6.141, 2.404], [3.255, 0.174, 1.153], [1.681, 11.054, 10.143], [9.391, 3.951, 10.361], [4.108, 7.095, 8.213], [4.206, 0.451, 10.039], [10.581, 7.631, 6.594], [3.793, 9.687, 7.817]], "Si": [[4.19, 2.096, 10.246], [8.923, 3.989, 8.808], [10.173, 2.792, 11.199], [0.527, 6.203, 10.43], [7.569, 8.671, 7.425], [0.776, 6.976, 6.737], [3.075, 10.787, 10.935], [5.119, 3.117, 1.858], [3.335, 8.214, 7.353], [9.057, 6.056, 3.076], [6.693, 9.083, 10.864], [6.43, 10.267, 2.22], [2.757, 7.382, 4.598], [7.517, 1.582, 0.995], [0.303, 4.002, 7.259], [2.404, 0.838, 6.187], [10.675, 7.869, 1.194], [9.956, 8.272, 9.524], [4.109, 6.151, 2.353], [0.891, 2.886, 4.454], [6.842, 7.492, 1.94], [11.048, 3.675, 2.58], [5.098, 7.068, 9.479], [1.044, 9.512, 3.176], [6.878, 5.745, 7.836], [6.188, 2.958, 8.039], [1.302, 3.159, 9.704], [3.014, 7.57, 0.072]], "Zr": [[7.646, 0.42, 9.076], [0.242, 0.015, 8.786], [9.666, 8.216, 4.977], [4.842, 11.106, 6.983], [3.516, 0.406, 3.1]]}}, "run_times": ["melt and quench on the learned potential PET-MAD-S 1.6 (with VASP's single points, to correct its pressure), 6 runs (99 to 102 atoms): 6,848 to 8,548 s each on 4 vCPUs (AMD EPYC).", "r²SCAN+rVV10 relaxation in VASP, 6 runs (99 to 102 atoms): 259 to 1,276 s each on 16 vCPUs (AMD EPYC, Intel Xeon).", "r²SCAN response to a field in VASP, 4 runs (99 to 102 atoms): 1,047 to 2,919 s each on 16 vCPUs (AMD EPYC, Intel Xeon).", "r²SCAN+rVV10 force constants in VASP, 4 runs (99 to 102 atoms): 476 to 983 s each on 16 vCPUs (AMD EPYC, Intel Xeon).", "r²SCAN+rVV10 elastic constants in VASP, 6 runs (99 to 102 atoms): 729 to 1,472 s each on 16 vCPUs (AMD EPYC, Intel Xeon).", "HSE06 levels in VASP, 4 runs (99 to 102 atoms): 172 to 222 s each on 16 vCPUs (AMD EPYC, Intel Xeon).", "r²SCAN optical spectrum in VASP, 4 runs (99 to 102 atoms): 531 to 1,055 s each on 16 vCPUs (AMD EPYC, Intel Xeon).", "r²SCAN response to a field in VASP (again, by damped steps, as the Born charges had missed their sum rule), 2 runs (99 to 102 atoms): 1,620 to 2,427 s each on 16 vCPUs (AMD EPYC, Intel Xeon)."]}